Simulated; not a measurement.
{"formula": "RbLi2(BH4)3", "space_group": "P6_222", "property": "Seebeck coefficient against doping and temperature", "of": {"carriers": "holes"}, "method": {"name": "Boltzmann equation at a constant relaxation time, on HSE06's bands with spin–orbit coupling, as our own script fitted them to its levels and r²SCAN's", "program": "The DFT code and BoltzTraP2 26.3.1", "known_error": "In our only tests with gaps over 1 eV in r²SCAN, on three oxides and TiCoSb, whose gaps reach 2.2 eV, it fell short of all 14 measured coefficients, typically by a third. Our checks add no k-points between the lines that a note describes, so a value can occasionally be off by several times what they show, above all where many bands cross near an edge, as in a supercell."}, "notes": ["Each mass is that of one parabolic band with as many holes and the same conductivity or Seebeck coefficient.", "The values without an axis are for grains of all orientations side by side.", "While one sign of carrier conducts, the coefficient depends on how the relaxation time changes with energy, and not on its length. The second set of values has scattering in proportion to the density of states, which in doped crystals missed measurements by more, nearly always falling short, and sometimes had the wrong sign.", "Doping only moves the Fermi level in the static crystal's bands, which is crude at 10²¹ per cm³. Phonon drag and polarons are left out, and whether the crystal can be so doped or so heated isn't calculated.", "The remaining notes are on the crystal's structure and ground state.", "The gap in r²SCAN is typically 20 to 30% too narrow, by our tests."], "caution": "Some of these results are doubtful; see the notes after them.", "values": {"net_doping_per_cm3": [1e+18, 1e+19, 1e+20, 1e+21], "seebeck_coefficient_microvolt_per_K": {"300 K": [579, 382, 191, 60], "600 K": [700, 502, 308, 147], "900 K": [784, 585, 389, 208]}, "seebeck_coefficient_with_scattering_by_density_of_states_microvolt_per_K": {"300 K": [530, 332, 139, -26], "600 K": [624, 426, 229, 46], "900 K": [693, 494, 297, 107]}, "seebeck_coefficient_by_axis_microvolt_per_K": {"a": {"300 K": [578, 380, 189, 58], "600 K": [698, 500, 306, 146], "900 K": [781, 583, 387, 206]}, "c": {"300 K": [null, null, null, 78], "600 K": [null, null, null, 155], "900 K": [null, null, null, null]}}, "conductivity_over_relaxation_time_1e18_per_ohm_m_s": {"300 K": [0.014, 0.14, 1.3, 6.7], "600 K": [0.0073, 0.073, 0.69, 4.8], "900 K": [0.0043, 0.043, 0.42, 3.5]}, "conductivity_over_relaxation_time_by_axis_1e18_per_ohm_m_s": {"a": {"300 K": [0.019, 0.19, 1.8, 8.8], "600 K": [0.0099, 0.098, 0.93, 6.4], "900 K": [0.0058, 0.058, 0.56, 4.7]}, "c": {"300 K": [null, null, null, 2.4], "600 K": [null, null, null, 1.6], "900 K": [null, null, null, null]}}, "fermi_level_below_the_valence_band_top_eV": {"300 K": [-0.12, -0.06, 0.01, 0.12], "600 K": [-0.31, -0.19, -0.07, 0.07], "900 K": [-0.54, -0.36, -0.18, 0.01]}, "conductivity_mass_in_electron_masses": {"300 K": [2.0, 2.0, 2.2, 4.2], "600 K": [3.9, 3.9, 4.1, 5.8], "900 K": [6.5, 6.5, 6.7, 8.0]}, "seebeck_mass_in_electron_masses": {"300 K": [1.9, 1.9, 1.9, 2.1], "600 K": [2.5, 2.5, 2.5, 3.0], "900 K": [3.2, 3.2, 3.2, 3.4]}, "highest_power_factor_over_relaxation_time_1e10_W_per_m_K2_s": {"300 K": 4.8, "600 K": 10, "900 K": 15}, "doping_at_that_power_factor_per_cm3": {"300 K": 1e+20, "600 K": 9e+20, "900 K": 1e+21}, "seebeck_coefficient_at_that_power_factor_microvolt_per_K": {"300 K": 168, "600 K": 151, "900 K": 208}, "gap_of_these_bands_eV": 7.64}, "structure": {"cell": {"a": 7.314, "c": 11.61}, "sites": [["Rb", "3c", 0.5, 0, 0], ["Li", "6i", 0.1345, 0.269, 0], ["B", "3b", 0, 0, 0.5], ["B", "6f", 0.5, 0, 0.2946], ["H", "12k", 0.0395, 0.1524, 0.7739], ["H", "12k", 0.0769, 0.4226, 0.3091], ["H", "12k", 0.1403, 0.507, 0.9011]], "relaxed_in": "r²SCAN", "starting_structure": "a calculated one from the Materials Cloud three-dimensional crystals database, as copied in the data set Massive Atomic Diversity"}, "ground_state": {"method": "r²SCAN", "program": "dft", "energy_above_hull_meV_per_atom": 7, "magnetic_order": "none"}, "notes_on_the_results": {"notes": ["The bands are r²SCAN's, corrected by a fit to HSE06's own levels at 26 k-points. Near the edges the fit misses a point that is left out of it by about 6 meV, on average.", "The bands have a gap of 7.64 eV, against a gap of 6.93 eV in r²SCAN with spin–orbit coupling.", "Within 0.3 eV of their top, the valence bands have maxima at Γ (one valley), at A (one valley, 0.04 eV lower), at Γ (one valley, 0.18 eV lower), at A (one valley, 0.21 eV lower) and further off at other points. Valleys with a barrier of under 15 meV between them count as one. Where two bands cross, the interpolation can make the crossing look like a valley.", "The sums count the calculated bands' states within 1.2 eV of the band edges, with BoltzTraP2's limit on the Fermi function's argument (fd._FD_XMAX) set to 60. For the second set, our script finds the mean squared velocity at each energy in bins of 0.005 meV, on up to eight randomly shifted k-meshes.", "BoltzTraP2 interpolated the bands from 54 k-points that symmetry leaves distinct, and misses further points near the edges by about 4 meV. The crystal's lattice planes lie up to 11.6 Å apart, so each k-point near a band edge was put on a line of 16 across the zone, at right angles to those planes. As a check, the sums were repeated with lines of half as many, and with a Fourier series that is smoother from one line to the next, each time with other random shifts. That changes the given tables of Seebeck coefficients and conductivities by 5% or less, with a coefficient's size taken as at least 86 μV/K and at most 500. Any that it changes by over 5%, or doesn't give, is null, as is an axis's coefficient wherever its conductivity is. So is any mass or power factor that rests on one, or itself changes by over 10%, or whose best doping isn't settled.", "The highest power factor is sought among the dopings of 10¹⁷ to 10²¹ per cm³ that give the coefficient the carriers' own sign, and leave the Fermi level within 0.5 eV of the gap. At 900 K it is still rising at one of those limits."]}, "run_times": {"this_property": ["r²SCAN+SOC single point with band energies, 3 runs (54 atoms, 32 k-points): from 26 s (bands at 6 k-points) to 55 s (bands at 27 k-points) on 16 vCPUs (AMD EPYC), summing to 2.0 min.", "Gaussian-process model of a hybrid's correction to the bands, 3 runs: 2 s each on 4 vCPUs (Intel Xeon), summing to 6 s.", "HSE06+SOC single point with band energies, 3 runs (54 atoms, 18 k-points, light settings): from 87 s (bands at 2 k-points) to 4.2 min (bands at 9 k-points) on 32 vCPUs (AMD EPYC), summing to 8.9 min.", "r²SCAN+SOC single point with band energies (54 atoms, 32 k-points, bands at 38 k-points): 15 min on 16 vCPUs (Intel Xeon).", "BoltzTraP2, band interpolation and Boltzmann transport, 3 runs (54 atoms, 52 bands): from 38 s to 45 s (both of those: 54 irreducible k-points) on 4 vCPUs (AMD EPYC), summing to 2.0 min.", "BoltzTraP2, band interpolation and search for valleys (54 atoms, 52 bands, 22 irreducible k-points): 3 s on 4 vCPUs (AMD EPYC).", "Together these used 9.5 vCPU-hours."]}}